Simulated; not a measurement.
{"formula": "Cs2CdI3Cl", "space_group": "Immm", "property": "relaxed structure and formation energy", "method": {"name": "r²SCAN+rVV10", "program": "our DFT code"}, "notes": ["A learned potential took the relaxation's first steps, and DFT finished it. No distortion of lower symmetry was looked for, except any that an order of spins or orbitals brings, so the crystal may be unstable against one.", "The values with spin–orbit coupling rest on a further run, with no atom moved. All the others leave it out. In our tests on six compounds, our DFT code and VASP differed by 0.01 eV per atom on average in the coupling's effect on the formation energy.", "The hull is built from a list of measured and predicted phases of these elements, in the same method. Most of those were relaxed by a learned potential and then loosely by DFT, which in a few left the potential's cell as it was.", "A label such as I1 counts that element's sites, in the structure's order.", "The formation energy is relative to bcc Cs, hcp Cd, solid I₂ and Cl₂ molecules.", "Our list of phases has no other structure of this formula, so none was compared.", "The gap of a halide in r²SCAN+rVV10 is typically 25 to 35% too narrow, by our tests.", "With spin–orbit coupling a gap in r²SCAN+rVV10 is usually too narrow, so it needn't be nearer the real one than the gap without."], "structure": {"cell": {"a": 5.37, "b": 5.866, "c": 18.827}, "sites": [["Cs", "4i", 0, 0, 0.3607], ["Cd", "2a", 0, 0, 0], ["I", "2d", 0.5, 0, 0.5], ["I", "4i", 0, 0, 0.158], ["Cl", "2b", 0, 0.5, 0.5]], "relaxed_in": "r²SCAN+rVV10", "before_relaxation": {"source": "a calculated one from the Alexandria database", "space_group": "Immm", "cell": {"a": 5.553, "b": 6.01, "c": 19.109}, "sites": [["Cs", "4i", 0, 0, 0.362], ["Cd", "2a", 0, 0, 0], ["I", "2d", 0.5, 0, 0.5], ["I", "4i", 0, 0, 0.1555], ["Cl", "2b", 0, 0.5, 0.5]]}}, "values": {"formation_energy_eV_per_atom": -1.495, "energy_above_hull_meV_per_atom": 30, "cohesive_energy_eV_per_atom": 2.72, "band_gap_eV": 2.36, "gap_is_direct": false, "least_direct_gap_eV": 2.57, "density_g_per_cm3": 4.45, "volume_Å3_per_atom": 42.37, "magnetic_order": "none", "formation_energy_with_spin_orbit_eV_per_atom": -1.484, "band_gap_with_spin_orbit_eV": 2.18, "least_direct_gap_with_spin_orbit_eV": 2.28, "dimensions_of_bonding": 3, "is_polar": false, "nearest_neighbours_Å": {"Cd–Cl": 2.69, "Cd–I": 2.93, "Cs–I": 3.75}, "neighbours": {"Cs": "7 I (2 at 3.75, 1 at 3.82 and 4 at 3.99 Å) and 2 Cl at 3.93 Å", "Cd": "2 Cl at 2.69 Å and 4 I (2 at 2.93 and 2 at 2.98 Å) [CdCl₂I₄ octahedron]", "I1": "2 Cd at 2.93 Å (180° apart) and 4 Cs at 3.75 Å", "I2": "1 Cd at 2.98 Å and 5 Cs (1 at 3.82 and 4 at 3.99 Å)", "Cl": "2 Cd at 2.69 Å (180° apart) and 4 Cs at 3.93 Å"}, "lowest_mixture_of_other_formulas": [{"formula": "Cs2CdI4", "space_group": "P2_1/m", "share_of_atoms": 0.5, "formation_energy_eV_per_atom": -1.352, "structure_is_from": "the Materials Project"}, {"formula": "Cs2CdI2Cl2", "space_group": "I4/mmm", "share_of_atoms": 0.5, "formation_energy_eV_per_atom": -1.699, "structure_is_from": "Alexandria"}], "energy_above_that_mixture_meV_per_atom": 30}, "repeats": [{"of": "relaxation and ground state", "report": ["VASP relaxed Cs₂CdI₃Cl again in r²SCAN+rVV10, from our DFT code's structure but with its own starting spins, with VASP's own PAW files and energies of the elements. Our DFT code's values are in brackets.", "It has space group Immm, with a = 5.375 Å (5.370 Å), b = 5.873 Å (5.866 Å), c = 18.850 Å (18.827 Å), and no atom shifted by more than 0.002 Å within the cell.", "Formation energy: −1.491 eV per atom (−1.495).", "Volume: 42.50 Å³ per atom (42.37).", "Gap: 2.34 eV (2.36)."], "run_times": {"this_calculation": ["The learned potential PET-OMat, finite-difference Hessian to precondition DFT's relaxation, 2 runs (7 atoms): 8 to 9 s each on 4 vCPUs (AMD EPYC)."]}}], "notes_on_the_results": {"notes": ["Through its 4 I and 2 Cl, Cd shares corners with 4 Cd (Cd–Cl/I–Cd 180°). That count leaves out Cs.", "No moments survive from a start with parallel spins.", "The band gap is indirect, from the zone-boundary point k = (0.5, 0.5, 0) to Γ. The least direct gap lies at Γ. Here k is in the reciprocal axes of the conventional cell."], "on_the_method": {"known_error": "On compounds with a large volume per atom in our tests, it missed measured formation enthalpies by 0.06 eV per atom and volumes by 1.7% on average. Its competing phases and elements may have used any of our builds. Put on one zero, their energies agreed within 0.13 meV per atom in nine of ten, but about one magnetic run in fifty ended in another state."}}, "run_times": {"relaxation_and_ground_state": ["The learned potential PET-MAD, first guess at the structure, which DFT may not use (7 atoms): 10 s on 4 vCPUs (Intel Xeon).", "Our DFT code, r²SCAN+rVV10 single point, 2 runs (7 atoms): 9 s (24 k-points) and 19 s (36 k-points, spin-polarised) on 4 vCPUs (Intel Xeon).", "Our DFT code, r²SCAN+rVV10 relaxation (7 atoms, 36 k-points, 6 steps): 22 s on 4 vCPUs (Intel Xeon).", "Our DFT code, r²SCAN+rVV10 relaxation (7 atoms, 147 k-points, 3 steps): 11 s on 16 vCPUs (Intel Xeon).", "Our DFT code, r²SCAN+rVV10 single point with band energies, 2 runs (7 atoms, 36 k-points): 19 s (bands at 36 k-points) and 29 s (bands at 63 k-points) on 4 vCPUs (Intel Xeon).", "Our DFT code, r²SCAN+rVV10+SOC single point with band energies, 2 runs (7 atoms, 24 k-points): 6 s (bands at 9 k-points) and 22 s (with a search for the band edges over many further k-points) on 16 vCPUs (Intel Xeon).", "Together these used 18 vCPU-minutes."]}}